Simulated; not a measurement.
{"formula": "Cs3Sr2F7", "space_group": "I4/mmm", "property": "refractive index and optical absorption", "method": {"name": "r²SCAN by independent particles, moved to HSE06's gap, without excitons, local fields, phonons or spin–orbit coupling", "program": "dft", "known_error": "In our tests on 54 crystals with direct gaps over 1.2 eV, it missed the refractive index measured below the gap by 3% on average, while Abbe numbers were about a quarter too high, and absorption near the edge was often only half the measured."}, "notes": ["The onsets rest on HSE06's gap, which is too narrow in such halides, and leave out excitons, which lower a real edge and so take back part of that error. In our tests on five, that gap lay from 1.5 eV under the measured edge of absorption to 0.3 above it.", "The remaining notes are on the crystal's structure and ground state.", "The gap of a halide in r²SCAN is typically 25 to 35% too narrow, by our tests."], "values": {"refractive_index_at_long_wavelengths": 1.47, "electronic_permittivity": 2.17, "refractive_index_at_589_nm": 1.48, "birefringence_at_long_wavelengths": 0.003, "birefringence_at_589_nm": 0.004, "abbe_number": 84, "onset_of_direct_absorption_at_1_per_μm_eV": 8.03, "onset_above_band_gap_eV": 0.15, "onset_of_direct_absorption_at_10_per_μm_eV": 9.27, "direct_absorption_at_589_nm_per_μm": 0, "efficiency_of_an_ideal_solar_cell_0.5_μm_thick_by_direct_absorption_percent": 0.0}, "structure": {"cell": {"a": 4.751, "c": 24.389}, "sites": [["Cs", "2a", 0, 0, 0], ["Cs", "4e", 0, 0, 0.1869], ["Sr", "4e", 0, 0, 0.4018], ["F", "2b", 0, 0, 0.5], ["F", "4e", 0, 0, 0.3039], ["F", "8g", 0, 0.5, 0.0964]], "relaxed_in": "r²SCAN", "starting_structure": "a calculated one, made by putting other elements into a structure from the Materials Project or the Crystallography Open Database and relaxing it with the learned potential PET-OMat"}, "ground_state": {"method": "r²SCAN", "program": "dft", "energy_above_hull_meV_per_atom": 18, "magnetic_order": "none"}, "notes_on_the_results": {"notes": ["Every transition is moved up by 1.21 eV, which makes the least direct gap 7.90 eV, as in HSE06. The band gap in HSE06 is 7.88 eV, and without phonons nothing is absorbed between the two.", "The transition across r²SCAN's least direct gap, at Γ, is weak: its Kane energy 2|p|²/m is 0.84 eV, as a mean over polarisations (0.00 across c and 2.5 along c). The first transition at that point whose mean Kane energy is 1 eV or more lies 0.12 eV higher.", "Some polarisation reaches 1 per μm at 7.93 eV, and at 8.05 eV all of them do, a spread of 0.12 eV. By axis, it is first reached at 8.05 eV across c and 7.93 eV along c.", "Up to 15 eV, the mean ε₂, smoothed by 0.1 eV, has peaks of 2.5 at 11.0 eV and 3.3 at 14.6 eV."]}, "run_times": {"this_property": ["HSE06 single point with band energies (12 atoms, 25 k-points, bands at 4 k-points): 12 s on 16 vCPUs (Intel Xeon).", "r²SCAN single point with independent-particle optics (12 atoms, 72 k-points, 118 bands, k·p interpolation between the k-points): 48 s on 4 vCPUs (Intel Xeon).", "r²SCAN single point with independent-particle optics (12 atoms, 72 k-points, 1 k-point for the optics, 47 empty bands): 9 s on 4 vCPUs (AMD EPYC).", "Together these used 7.0 vCPU-minutes."]}}